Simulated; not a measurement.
{"formula": "Na6CaI8", "space_group": "Fm-3m", "property": "effective masses", "method": {"name": "r²SCAN+rVV10 without spin–orbit coupling or phonons, as the bare bands' conductivity masses, averaged over each edge's carriers at 300 K", "program": "The DFT code and BoltzTraP2 26.3.1", "known_error": "In our tests against HSE06 with spin–orbit coupling, r²SCAN's mean masses were 8% off for the electrons of 12 semiconductors and 13% off for the holes of nine, which were mostly too light."}, "notes": ["The distance to the next band is the least at one k-point, among the states within 0.1 eV of the edge.", "Spin–orbit coupling on its heavy atoms can change the masses markedly.", "Spin–orbit coupling splits a degenerate valence top, and in our tests on nine cubic crystals made the holes' density-of-states mass 1.8 times lighter.", "The remaining notes are on the crystal's structure and ground state.", "The gap of a halide in r²SCAN+rVV10 is typically 25 to 35% too narrow, by our tests.", "With spin–orbit coupling a gap in r²SCAN+rVV10 is usually too narrow, so it needn't be nearer the real one than the gap without."], "values": {"electron_mass_mₑ": 0.29, "electron_density_of_states_mass_mₑ": 0.29, "effective_density_of_conduction_states_at_300_K_per_cm3": 3.9e+18, "conduction_bottom_at": "Γ", "distance_to_the_next_conduction_band_eV": 0.31, "hole_mass_mₑ": 1.8, "hole_density_of_states_mass_mₑ": 4.7, "effective_density_of_valence_states_at_300_K_per_cm3": 2.5e+20, "valence_top_at": "Γ", "distance_to_the_next_valence_band_eV": 0.0}, "structure": {"cell": {"a": 12.767}, "sites": [["Na", "24d", 0, 0.25, 0.25], ["Ca", "4a", 0, 0, 0], ["I", "8c", 0.25, 0.25, 0.25], ["I", "24e", 0.2459, 0, 0]], "relaxed_in": "r²SCAN+rVV10", "starting_structure": "a calculated one from the Alexandria database"}, "ground_state": {"method": "r²SCAN+rVV10", "program": "dft", "energy_above_hull_meV_per_atom": 1, "magnetic_order": "none"}, "notes_on_the_results": {"notes": ["Three bands meet at the valence top, to within 5 meV."]}, "run_times": {"this_property": ["r²SCAN+rVV10 single point with band energies, 2 runs (15 atoms, 16 k-points): 16 s (bands at 18 k-points) and 24 s (bands at 10 k-points) on 4 vCPUs.", "r²SCAN+rVV10 single point with band energies, 4 runs (15 atoms, 16 k-points): from 23 s to 63 s (both of those: bands at 320 k-points) on 16 vCPUs, summing to 2.4 min.", "BoltzTraP2, band interpolation and Boltzmann transport (15 atoms, 13 bands, 203 irreducible k-points): 10 s on 4 vCPUs (AMD EPYC).", "Together these used 42 vCPU-minutes."]}}